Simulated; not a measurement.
{"formula": "Eu8(CN)(CN2)3I9", "space_group": "P3m1", "property": "magnetic ground state among collinear orders", "method": {"name": "r²SCAN+rVV10", "program": "dft", "known_error": "On compounds whose moments are Eu's in our tests, it told rightly whether a magnet has a net moment or is an antiferromagnet in 40 of 65, gave a net moment to 25 of the 51 antiferromagnets, and gave moments to all 6 that have no magnetic order. Its competing phases and elements may have used any of our builds. Put on one zero, their energies agreed within 0.13 meV per atom in nine of ten, but about one magnetic run in fifty ended in another state."}, "notes": ["The moments are spins alone, and a site's is that within a sphere whose radius is about 0.4 of its atom's shortest bond.", "A label such as Eu1 counts that element's sites, in the structure's order.", "The values with spin–orbit coupling rest on a further run, with no atom moved and the spins started along c. All the others leave it out.", "r²SCAN can make the volume of a compound of divalent Eu 5% too small.", "r²SCAN puts europium's filled 4f states too high, so the real gap may be much wider than r²SCAN's.", "With spin–orbit coupling a gap in r²SCAN+rVV10 is usually too narrow, so it needn't be nearer the real one than the gap without."], "caution": "Some of these results are doubtful; see the notes after them.", "values": {"magnetic_order": "ferromagnetic", "kind_of_order_is_decided_in_this_method": true, "net_moment_μB_per_formula_unit": 56.0, "magnetisation_T": 0.88, "site_moments_μB": {"Eu1": 6.69, "Eu2": 6.77, "Eu3": 6.78, "Eu4": 6.77}, "with_spin_orbit": {"sizes_of_spin_moments_μB": {"Eu": 6.73}, "net_spin_moment_μB_per_formula_unit": 55.84}, "without_it_on_the_same_k_points": {"sizes_of_spin_moments_μB": {"Eu": 6.76}, "net_spin_moment_μB_per_formula_unit": 56.0}, "list_of_orders": [{"order": "parallel spins", "energy_meV_per_magnetic_atom": 0}, {"order": "spins opposed in none of the Eu1–Eu4 pairs at 3.90 Å, none of the Eu2–Eu3 pairs at 3.92 Å, all of the Eu1–Eu4 pairs at 5.21 Å, none of the Eu3–Eu3 pairs at 6.27 Å, none of the Eu4–Eu4 pairs at 6.39 Å and all of the Eu3–Eu4 pairs at 6.84 Å", "energy_meV_per_magnetic_atom": 1.4}, {"order": "spins opposed in 1/3 of the Eu1–Eu4 pairs at 3.90 Å, none of the Eu2–Eu3 pairs at 3.92 Å, 1/3 of the Eu1–Eu4 pairs at 5.21 Å, none of the Eu3–Eu3 pairs at 6.27 Å, 2/3 of the Eu4–Eu4 pairs at 6.39 Å and 1/3 of the Eu3–Eu4 pairs at 6.84 Å", "energy_meV_per_magnetic_atom": 1.7}]}, "structure": {"cell": {"a": 10.502, "c": 7.726}, "sites": [["Eu", "1a", 0, 0, 0], ["Eu", "1b", "1/3", "2/3", 0.3137], ["Eu", "3d", 0.4678, 0.5322, 0.9165], ["Eu", "3d", 0.8693, 0.1307, 0.3998], ["C", "1a", 0, 0, 0.672], ["C", "3d", 0.1677, 0.8323, 0.1464], ["N", "1a", 0, 0, 0.5192], ["N", "3d", 0.1057, 0.8943, 0.2104], ["N", "3d", 0.2299, 0.7701, 0.0843], ["I", "3d", 0.2027, 0.7973, 0.6171], ["I", "3d", 0.5366, 0.4634, 0.3112], ["I", "3d", 0.8161, 0.1839, 0.8553]], "relaxed_in": "r²SCAN+rVV10", "starting_structure": "a calculated one from the Materials Project"}, "ground_state": {"method": "r²SCAN+rVV10", "program": "dft", "energy_above_hull_meV_per_atom": 4}, "notes_on_the_results": {"notes": ["By their coarse meshes of k-points, the list's energies can be several meV off.", "The pairs that I bridges at over 140° are Eu–I–Eu at 6.27 to 6.84 Å (144 to 156°).", "This is the lowest state found from 49 collinear starts. The list's distances and energies, per Eu, are from rougher runs with fewer k-points, on the structure relaxed from parallel spins. With the full k-points, and relaxed only where that promised a gain, the best other state lies 1.4 meV per Eu higher. The list leaves out further states, from +2.6 up.", "The ground state's band edges weren't searched for again with spin–orbit coupling, so its gap with that may be too wide."]}}